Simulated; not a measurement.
{"formula": "NiIn10S10", "space_group": "Pbam", "property": "band gap", "method": {"name": "HSE06, without phonons or spin–orbit coupling, but for the values that name the coupling", "program": "dft", "known_error": "In our tests on eight compounds of Cr, Fe, Co or Ni without moments, HSE06's gap was always wider than the measured one, by 0.5 to 2.3 eV, about as much as it lay above plain r²SCAN's."}, "notes": ["The change that spin–orbit coupling makes to the gap is from HSE06 made self-consistent with it.", "Coordinates of k are in the reciprocal axes of the conventional cell."], "values": {"band_gap_eV": 0.33, "gap_type": "direct", "valence_top_at": "zone-boundary point k = (0, 0, 0.5)", "conduction_bottom_at": "zone-boundary point k = (0, 0, 0.5)", "least_direct_gap_eV": 0.33, "band_gap_with_spin_orbit_eV": 0.33, "least_direct_gap_with_spin_orbit_eV": 0.33}, "structure": {"cell": {"a": 11.32, "b": 11.999, "c": 7.346}, "sites": [["Ni", "2a", 0, 0, 0], ["In", "4f", 0, 0.5, 0.2676], ["In", "4g", 0.1596, 0.1491, 0], ["In", "4h", 0.1494, 0.2219, 0.5], ["In", "8i", 0.1197, 0.9103, 0.2433], ["S", "4g", 0.1138, 0.6072, 0], ["S", "4h", 0.0715, 0.7737, 0.5], ["S", "4h", 0.2194, 0.0322, 0.5], ["S", "8i", 0.1702, 0.3241, 0.2166]], "relaxed_in": "r²SCAN", "starting_structure": "a calculated one from the Open Quantum Materials Database"}, "ground_state": {"method": "r²SCAN", "program": "dft", "energy_above_hull_meV_per_atom": 55, "band_gap_eV": 0.15, "magnetic_order": "none"}, "run_times": {"this_property": ["HSE06 single point with band energies, 6 runs (42 atoms): from 27 s (4 k-points, bands at 6 k-points) to 91 s (8 k-points, bands at 4 k-points) on 32 vCPUs, summing to 6.0 min.", "HSE06 single point, 2 runs (42 atoms): 15 s (4 k-points) and 57 s (8 k-points) on 32 vCPUs.", "r²SCAN+SOC single point with band energies (42 atoms, 16 k-points, with a search for the band edges over many further k-points): 56 s on 16 vCPUs (AMD EPYC).", "HSE06+SOC single point (42 atoms, 4 k-points): 5.4 min on 32 vCPUs (Intel Xeon).", "HSE06+SOC single point with band energies, 2 runs (42 atoms, 4 k-points, bands at 4 k-points): 9.8 to 9.9 min each on 32 vCPUs (Intel Xeon).", "Together these used 18 vCPU-hours."]}}